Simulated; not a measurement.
{"formula": "Ca2Pd6BiSb", "space_group": "C2/m", "property": "orbital make-up of the electronic states", "method": {"name": "r²SCAN, with Löwdin's projections of the states", "program": "our DFT code", "known_error": "In our tests on 61 crystals, our DFT code and VASP agreed within 0.05 eV on a centre and 1 point on a share nine times in ten, but another choice of orbitals often changes a share by 10 to 60% of itself, and typically moves a centre by 0.1 eV, or by 0.3 for an early metal's d and 0.7 for a metal's p."}, "notes": ["Our DFT code projects the states on free atoms' orbitals, made orthogonal by Löwdin's method, and our own script averages over energy, so counts and shares are approximate.", "A shell's centre is the mean energy of the middle 80% of its filled states, over all its element's atoms, and its marks are the means around their 10% and 90% points. Its count includes its share of the bonds, so a formally empty shell has one too.", "Energies are from the Fermi level, and states are counted down to −12 eV, or −17 for Bi 6s, Bi 6p, Sb 5s and Sb 5p. A shell may have gaps between its marks, so its centre is a mean and needn't be a level. Weight in a distant band can pull a mark far out, and the centre too.", "Densities of states are of both spins, and are converged to about 5%, except beside narrow peaks and in dips. Those at the Fermi level are averaged over about 0.1 eV, so beside a steep edge they take in its tail.", "The rest of the states lies in shells that aren't named, such as most elements' outer s, or in no orbital, as between the atoms. Most metals' empty p shells aren't projected on, so their neighbours' counts and shares take in part of that weight.", "The empty d shell of Ca is projected on for the shares, and not for the counts.", "The d shell of Ca is wide enough to take in part of the neighbours' states, so its weight at the Fermi level can be too high.", "These states are calculated without spin–orbit coupling, which would split Bi 6p and Sb 5p."], "structure": {"cell": {"a": 12.007, "b": 5.533, "c": 7.934, "beta": 130.17}, "sites": [["Ca", "4i", 0.4954, 0, 0.2464], ["Pd", "4i", 0.1919, 0, 0.4442], ["Pd", "8j", 0.2439, 0.2487, 0.8051], ["Bi", "2a", 0, 0, 0], ["Sb", "2c", 0, 0, 0.5]], "relaxed_in": "r²SCAN", "starting_structure": "a calculated one from the Alexandria database"}, "values": {"filled_shells": {"Pd 4d": {"electrons_per_atom": 9.5, "centre_eV": -2.8, "lower_mark_eV": -4.4, "upper_mark_eV": -1.3}, "Bi 6s": {"electrons_per_atom": 1.7, "centre_eV": -11.63, "lower_mark_eV": -12.0, "upper_mark_eV": -5.8}, "Bi 6p": {"electrons_per_atom": 3.6, "centre_eV": -3.39, "lower_mark_eV": -5.4, "upper_mark_eV": -0.6}, "Sb 5s": {"electrons_per_atom": 1.6, "centre_eV": -10.2, "lower_mark_eV": -10.6, "upper_mark_eV": -4.4}, "Sb 5p": {"electrons_per_atom": 3.6, "centre_eV": -3.74, "lower_mark_eV": -5.7, "upper_mark_eV": -0.7}}, "states_at_the_fermi_level_per_eV_per_atom": 0.27, "mean_states_per_eV_per_atom_in_ranges_from_the_fermi_level": {"−1.5 to 0 eV": 0.69, "−0.3 to 0 eV": 0.33, "0 to 0.3 eV": 0.33, "0 to 1.5 eV": 0.4}, "shares_at_the_fermi_level_percent": {"Pd 4d": 38, "Sb 5p": 12, "Bi 6p": 11, "Ca 3d": 10, "Bi 6s": 2, "Sb 5s": 2, "the rest": 27}, "states_at_the_fermi_level_per_eV_per_atom_of_its_element": {"Ca 3d": 0.13, "Pd 4d": 0.17, "Bi 6s": 0.045, "Bi 6p": 0.29, "Sb 5s": 0.044, "Sb 5p": 0.31}}, "ground_state": {"method": "r²SCAN", "program": "our DFT code", "energy_above_hull_meV_per_atom": 88, "magnetic_order": "none"}, "notes_on_the_results": {"notes": ["Within 1.5 eV of the Fermi level the density of states, per eV and atom and averaged over about 0.1 eV, is highest (1.29) at −1.45 eV. Within 1.5 eV of the Fermi level it is lowest (0.27) at the Fermi level."]}, "run_times": {"this_property": ["Our DFT code, r²SCAN single point with density of states, 2 runs (10 atoms, 8×8×8 k-mesh, 14×14×14 k-mesh for the density of states): 75 s to 2.0 min each on 16 vCPUs (Intel Xeon).", "Of these, the runs added for the analysis of the shells (methods run: r²SCAN) used 33 vCPU-minutes.", "Of these, the runs added for the analysis of the Fermi level (methods run: r²SCAN) used 20 vCPU-minutes.", "A calculation may also rest on runs that weren't added for it."]}}